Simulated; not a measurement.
{"subject": "A step of wet etching: the Hf–O bond of Hf(OH)₃–OSi(OH)₃, attacked in water by HF, with 3 further water molecules", "context": "The cluster is a free molecule that stands for one site of a silicate of Hf, with no lattice to hold it. A metal starts with at most four neighbours here, fewer than it has in many solids, and so may react far more easily than its film. Its levels include its uptake of water, which is taken to be fast, so they aren't like for like with a nonmetal's. It can take up only the case's own few waters, which it shares with any second metal, so it may still have too few. The etchant is met in dilute HF. Clusters and etchants are crossed systematically, so this needn't be a workable etch, and one step's rate isn't a film's etch rate.", "cluster_smiles": "O[Si](O)(O)[O:2][Hf:1]([OH])([OH])[OH]", "etchant_smiles": "[FH:3]", "numbered_atoms": "1 is the centre, 2 leaves it, and 3 or an atom like it attacks. Protons on N, O, S and halogens are free to move, so the names are of the starting forms.", "total_charge": 0, "method": {"search": "A learned potential (OrbMol-v2), with a correction for the solvent that we fitted to DFT, searched at random for the complexes, intermediates and saddles, with protons passing directly or by way of the other molecules. It kept only paths on which the named etchant breaks the named bond, though a water may bind the centre too, and which leave the cluster's other bonds whole. So an attack by another of the molecules, on another bond or on a capping group may be faster. It also left out structures with a further bridge to a metal, which can be much lower. Most of that search ran on a quicker network that we taught to copy the potential, which then refined the lowest. A second search tried more of the waters on each metal, and other ways of sharing them and their protons, at the minima and saddles of the likelier paths, and a third did so again at those that then seemed to decide the barrier. DFT converged those that seemed clearly lower, and ωB97M-V chose among them. B3LYP-D4 binds each of a metal's ligands about 10 kJ/mol more weakly than ωB97M-V. That, and its liking for H₃O⁺, were then allowed for in choosing those forms, the paths and the side wells. All structures are closed shells, so no path by way of radicals, or of the solid's own electrons and holes, was searched.", "structures_and_vibrations": "B3LYP-D4 in PySCF, in a C-PCM continuum of water with SMD's radii (but at least 2 Å for metals), then converged the lowest candidates, followed each saddle downhill to both its ends by relaxations in short steps, and gave the vibrations, by differences of its forces. Its basis is def2-SVP on H to F, and def2-TZVP on heavier atoms without the main groups' f functions, with diffuse functions on N, chalcogens and halogens. Every structure, vibration and energy here is from DFT or beyond. ", "energies": "Final energies are single points by PySCF, in the def2-TZVPD basis with density fitting, in SMD's continuum of water at 25 °C, with SMD18's radii for Br and I and at least 2 Å for each metal. Elements past Kr have def2's scalar-relativistic core potentials, and there is no other relativity, no spin–orbit coupling and no counterpoise correction. The second continuum is C-PCM, with 1.2 times the van der Waals radii (1.32 Å for H, and at least 2.4 Å for metals) and no surface tensions. The values in a vacuum are on the same structures. There most ions with two or more negative charges don't bind their last electrons, which only the basis holds in. CCSD(T) is a composite estimate of its basis limit in a vacuum, with ωB97M-V's solvation energy added: Hartree–Fock in quadruple zeta, MP2's correlation extrapolated from triple and quadruple zeta (both by PySCF), and Psi4's DLPNO-CCSD(T) less its local MP2 in triple zeta, with its normal cut-offs, but for a tight one on pairs and looser ones on triples. The bases are jun-cc-pV(n+d)Z for H, B to F and Al to Cl, cc-pwCVnZ for the d block, and aug-cc-pwCVnZ less its highest diffuse shell for the heavier p block, with core potentials from Cu on. The d block's outer cores and the heavier p block's d shells are correlated, and other cores are frozen. On 14 small reactions of ours, the local approximation was 0.014 eV (0.6% of their mean size) from canonical CCSD(T) on average, and at most 0.04 eV (3%), and bound every complex a little too weakly. ωB97M-V was repeated in def2-QZVPPD, as a check of the basis. Psi4 repeated ωB97M-V as a second code, with PCMSolver's IEF-PCM on the same spheres, in the median of five tilings. It began from PySCF's orbitals in a small basis, and took from PySCF SMD's surface tensions and any core potentials' integrals.", "charges_and_bond_orders": "Charges, Wiberg's bond orders (both in intrinsic atomic orbitals) and frontier levels are ωB97M-V's in SMD. Atoms are numbered by their lines in that point's own structure, and angles are in degrees.", "free_energies": "A free energy adds to each method's energy the zero-point and thermal terms of a rigid rotor and harmonic oscillator, with Grimme's free-rotor entropy for soft modes, at 1 mol/L. Each state is the lowest arrangement that was found for it, with no symmetry number or entropy of conformers, so values are for one bond. Changes of conformer and of hydrogen bonds, the moves of protons away from an intermediate's centre or within the reactants' and products' complexes, and a metal's uptake of water are all taken to be fast.", "barriers_and_rates": "The barrier is the largest rise in free energy along the path, from the separate reactants, their complex, or any intermediate that is reached before that rise's top. B3LYP-D4, with estimated thermal terms, judges which minima off the path are so reached. But where such a minimum seemed deep enough to raise the barrier, and its way in lay within about 30 kJ/mol of that top, ωB97M-V at 25 °C settles it for all methods. Every method's barrier is along the path that is lowest by ωB97M-V, which needn't be its own lowest. Rates are Eyring's, with no tunnelling or recrossing. The continuum is that of pure water at 25 °C at every temperature, which is a rough stand-in for a hot or concentrated bath, and its own entropy is counted in the energy. Bringing molecules together costs a gas's entropy here, so a barrier from the separate reactants probably grows too fast with temperature, by roughly 15 kJ/mol in 100 K, and these rates give no reliable activation energy."}, "known_errors": "These calculations missed their check against measurements, in every method. On 31 measured rates of molecules in water, ωB97M-V's barriers are 13 kJ/mol (17%) off on average, which is over a hundredfold in rate. It orders 49 of 53 clearly different pairs of molecules' rates rightly, but its differences are about as far off as the measured ones are large. Against 19 etch rates of Si, Ge and their compounds, each taken as one site's barrier, it's 27 kJ/mol (30%) off, and orders only 16 of 21 clear pairs rightly, so it doesn't predict selectivities. Its 22 activation energies are 30 kJ/mol (51%) too low on average. No molecule tested an oxidation, fluoride's attack on Si, or any bond of Si or Ge but Si–O, and nothing tested HfO₂, ZrO₂, a low-k film or any III–V compound but AlN. For metals, ωB97M-V's barriers are 15 kJ/mol (29%) too low on average for eight exchanges on dissolved Al and Ga. Against nine etch rates of metals' oxides they are 44 (54%) too low, and order only 8 of 14 clear pairs rightly. In our own tests, three new searches in place of the one, with an earlier and less thorough way of following them up, moved 102 barriers by 4 kJ/mol (6%) on average, 13 of them by over 10, and by at most 26. Converging and vibrating the structures again in a triple-zeta basis on every atom moved 21 smaller cases' barriers by 1.2 kJ/mol (1.4%) on average, and by at most 4. The forces leave out the grid's response. Adding it, on a finer grid, moved 34 structures' free energies by 0.3 kJ/mol on average (0.4% of a typical barrier), and by at most 3.", "separate_reactants": {"about": "The zero of every level is the cluster alone at 1 mol/L, and the etchant together with its waters at 1 mol/L, each in the continuum. Its metal has taken up no more water there, so the other levels include any that it then binds.", "cluster": {"centre": "Hf6", "centre's_charge": 1.9, "centre's_neighbours": [{"atoms": "Hf6–O5", "group": "O(Si), which leaves", "length_ang": 1.987, "bond_order": 0.79, "charge": -0.96, "hydrogen_bonds_accepted": 0}, {"atoms": "Hf6–O7", "group": "OH", "length_ang": 1.981, "bond_order": 0.89, "charge": -0.86, "hydrogen_bonds_accepted": 0, "angle_from_the_leaving_atom": 112}, {"atoms": "Hf6–O8", "group": "OH", "length_ang": 1.987, "bond_order": 0.88, "charge": -0.87, "hydrogen_bonds_accepted": 0, "angle_from_the_leaving_atom": 111}, {"atoms": "Hf6–O9", "group": "OH", "length_ang": 1.983, "bond_order": 0.88, "charge": -0.87, "hydrogen_bonds_accepted": 0, "angle_from_the_leaving_atom": 107}], "highest_filled_eV": -11.06, "lowest_empty_eV": 0.476, "imaginary_modes_counted_as_real_per_cm": ["8i"]}, "etchant_with_its_waters": {"molecules": "HF + 3 H₂O", "highest_filled_eV": -11.694}}, "mechanism": "binding first: the metal takes a new group, beside its waters or in place of one, and the bond breaks afterwards", "lowest_path_found": [{"point": "the reactants' complex", "molecules": "HfSiH₁₁O₉⁺ + F⁻ + H₂O", "free_energy_at_25_C_kJ_per_mol": {"ωB97M-V": -61.9, "PBE0-D3(BJ)": -48.7, "r²SCAN-D4": -62.6, "LC-ωPBE-D3(BJ)": -57.4, "ωB97M-V in C-PCM": -72.4}, "energy_without_thermal_terms_by_ωB97M-V_kJ_per_mol": -140.3, "centre": "Hf6", "centre's_charge": 1.74, "centre's_neighbours": [{"atoms": "Hf6–O5", "group": "O(Si), which leaves", "length_ang": 1.995, "bond_order": 0.81, "charge": -0.94, "hydrogen_bonds_accepted": 0}, {"atoms": "Hf6–O7", "group": "OH₂", "length_ang": 2.3, "bond_order": 0.32, "charge": -0.69, "hydrogen_bonds_accepted": 0, "angle_from_the_leaving_atom": 165}, {"atoms": "Hf6–O8", "group": "OH₂", "length_ang": 2.279, "bond_order": 0.34, "charge": -0.72, "hydrogen_bonds_accepted": 0, "angle_from_the_leaving_atom": 94}, {"atoms": "Hf6–O9", "group": "OH", "length_ang": 2.003, "bond_order": 0.85, "charge": -0.86, "hydrogen_bonds_accepted": 0, "angle_from_the_leaving_atom": 101}, {"atoms": "Hf6–O11", "group": "OH₂", "length_ang": 2.238, "bond_order": 0.38, "charge": -0.72, "hydrogen_bonds_accepted": 0, "angle_from_the_leaving_atom": 86}, {"atoms": "Hf6–O13", "group": "OH", "length_ang": 1.994, "bond_order": 0.89, "charge": -0.85, "hydrogen_bonds_accepted": 0, "angle_from_the_leaving_atom": 101}]}, {"point": "saddle 1", "what": "Between the two ends of its descents, Hf6–F10 forms.", "unstable_mode_per_cm": "116i", "that_mode_mostly_changes": ["Hf6–F10"], "free_energy_at_25_C_kJ_per_mol": {"ωB97M-V": -24.6, "PBE0-D3(BJ)": -5.3, "r²SCAN-D4": -23.9, "LC-ωPBE-D3(BJ)": -15.7, "ωB97M-V in C-PCM": -43.3}, "energy_without_thermal_terms_by_ωB97M-V_kJ_per_mol": -113.7, "centre": "Hf6", "centre's_charge": 1.74, "centre's_neighbours": [{"atoms": "Hf6–O5", "group": "O(Si), which leaves", "length_ang": 2.044, "bond_order": 0.69, "charge": -0.98, "hydrogen_bonds_accepted": 0}, {"atoms": "Hf6–O7", "group": "OH₂", "length_ang": 2.312, "bond_order": 0.32, "charge": -0.73, "hydrogen_bonds_accepted": 0, "angle_from_the_leaving_atom": 87}, {"atoms": "Hf6–O8", "group": "OH", "length_ang": 1.989, "bond_order": 0.91, "charge": -0.83, "hydrogen_bonds_accepted": 0, "angle_from_the_leaving_atom": 100}, {"atoms": "Hf6–O9", "group": "OH", "length_ang": 2.017, "bond_order": 0.82, "charge": -0.88, "hydrogen_bonds_accepted": 0, "angle_from_the_leaving_atom": 160}, {"atoms": "Hf6–F10", "group": "F", "length_ang": 2.818, "bond_order": 0.11, "charge": -0.69, "hydrogen_bonds_accepted": 3, "angle_from_the_leaving_atom": 75}, {"atoms": "Hf6–O11", "group": "OH₂", "length_ang": 2.255, "bond_order": 0.39, "charge": -0.69, "hydrogen_bonds_accepted": 0, "angle_from_the_leaving_atom": 90}, {"atoms": "Hf6–O12", "group": "OH₂", "length_ang": 2.266, "bond_order": 0.36, "charge": -0.71, "hydrogen_bonds_accepted": 0, "angle_from_the_leaving_atom": 83}]}, {"point": "intermediate 1", "what": "an intermediate with the bond whole, and a new group other than water on the metal", "molecules": "HfSiH₉O₈F + 2 H₂O", "free_energy_at_25_C_kJ_per_mol": {"ωB97M-V": -90.2, "PBE0-D3(BJ)": -73.8, "r²SCAN-D4": -87.0, "LC-ωPBE-D3(BJ)": -82.3, "ωB97M-V in C-PCM": -112.7}, "energy_without_thermal_terms_by_ωB97M-V_kJ_per_mol": -178.9, "centre": "Hf6", "centre's_charge": 1.77, "centre's_neighbours": [{"atoms": "Hf6–O5", "group": "O(Si), which leaves", "length_ang": 2.041, "bond_order": 0.7, "charge": -0.98, "hydrogen_bonds_accepted": 0}, {"atoms": "Hf6–O7", "group": "OH₂", "length_ang": 2.3, "bond_order": 0.33, "charge": -0.71, "hydrogen_bonds_accepted": 0, "angle_from_the_leaving_atom": 84}, {"atoms": "Hf6–O8", "group": "OH", "length_ang": 2.041, "bond_order": 0.74, "charge": -0.85, "hydrogen_bonds_accepted": 1, "angle_from_the_leaving_atom": 94}, {"atoms": "Hf6–O9", "group": "OH", "length_ang": 2.007, "bond_order": 0.85, "charge": -0.86, "hydrogen_bonds_accepted": 0, "angle_from_the_leaving_atom": 96}, {"atoms": "Hf6–F10", "group": "F", "length_ang": 2.015, "bond_order": 0.63, "charge": -0.61, "hydrogen_bonds_accepted": 0, "angle_from_the_leaving_atom": 165}, {"atoms": "Hf6–O11", "group": "OH₂", "length_ang": 2.341, "bond_order": 0.3, "charge": -0.73, "hydrogen_bonds_accepted": 0, "angle_from_the_leaving_atom": 85}]}, {"point": "saddle 2", "what": "Between the two ends of its descents, H20 moves from O11 to O5 and H21 moves from O8 to O11.", "unstable_mode_per_cm": "641i", "that_mode_mostly_changes": ["O5–H20", "O11–H20"], "free_energy_at_25_C_kJ_per_mol": {"ωB97M-V": -49.7, "PBE0-D3(BJ)": -42.5, "r²SCAN-D4": -59.4, "LC-ωPBE-D3(BJ)": -49.7, "ωB97M-V in C-PCM": -69.1}, "energy_without_thermal_terms_by_ωB97M-V_kJ_per_mol": -121.5, "centre": "Hf6", "centre's_charge": 1.78, "centre's_neighbours": [{"atoms": "Hf6–O5", "group": "O(Si), which leaves", "length_ang": 2.199, "bond_order": 0.44, "charge": -0.95, "hydrogen_bonds_accepted": 1}, {"atoms": "Hf6–O7", "group": "OH", "length_ang": 2.061, "bond_order": 0.69, "charge": -0.86, "hydrogen_bonds_accepted": 1, "angle_from_the_leaving_atom": 87}, {"atoms": "Hf6–O8", "group": "OH", "length_ang": 2.1, "bond_order": 0.61, "charge": -0.85, "hydrogen_bonds_accepted": 1, "angle_from_the_leaving_atom": 86}, {"atoms": "Hf6–O9", "group": "OH", "length_ang": 2.027, "bond_order": 0.78, "charge": -0.83, "hydrogen_bonds_accepted": 1, "angle_from_the_leaving_atom": 88}, {"atoms": "Hf6–F10", "group": "F", "length_ang": 1.995, "bond_order": 0.69, "charge": -0.58, "hydrogen_bonds_accepted": 0, "angle_from_the_leaving_atom": 176}, {"atoms": "Hf6–O13", "group": "OH₂", "length_ang": 2.328, "bond_order": 0.31, "charge": -0.69, "hydrogen_bonds_accepted": 0, "angle_from_the_leaving_atom": 88}], "other_changing_bonds": [{"atoms": "O5–H20", "length_ang": 1.271, "bond_order": 0.35}, {"atoms": "O8–H21", "length_ang": 1.504, "bond_order": 0.2}, {"atoms": "O11–H20", "length_ang": 1.16, "bond_order": 0.47}, {"atoms": "O11–H21", "length_ang": 1.044, "bond_order": 0.62}]}, {"point": "intermediate 2", "what": "an intermediate with the bond whole, and a new group other than water on the metal", "molecules": "HfSiH₉O₈F + 2 H₂O", "free_energy_at_25_C_kJ_per_mol": {"ωB97M-V": -56.9, "PBE0-D3(BJ)": -43.3, "r²SCAN-D4": -57.8, "LC-ωPBE-D3(BJ)": -50.5, "ωB97M-V in C-PCM": -78.3}, "energy_without_thermal_terms_by_ωB97M-V_kJ_per_mol": -140.1, "centre": "Hf6", "centre's_charge": 1.78, "centre's_neighbours": [{"atoms": "Hf6–O5", "group": "OH(Si), which leaves", "length_ang": 2.388, "bond_order": 0.27, "charge": -0.86, "hydrogen_bonds_accepted": 0}, {"atoms": "Hf6–O7", "group": "OH", "length_ang": 2.043, "bond_order": 0.73, "charge": -0.84, "hydrogen_bonds_accepted": 1, "angle_from_the_leaving_atom": 82}, {"atoms": "Hf6–O8", "group": "OH₂", "length_ang": 2.32, "bond_order": 0.32, "charge": -0.71, "hydrogen_bonds_accepted": 0, "angle_from_the_leaving_atom": 81}, {"atoms": "Hf6–O9", "group": "OH", "length_ang": 1.985, "bond_order": 0.92, "charge": -0.84, "hydrogen_bonds_accepted": 0, "angle_from_the_leaving_atom": 176}, {"atoms": "Hf6–F10", "group": "F", "length_ang": 2.016, "bond_order": 0.63, "charge": -0.61, "hydrogen_bonds_accepted": 0, "angle_from_the_leaving_atom": 84}, {"atoms": "Hf6–O13", "group": "OH", "length_ang": 2.064, "bond_order": 0.68, "charge": -0.87, "hydrogen_bonds_accepted": 1, "angle_from_the_leaving_atom": 84}]}, {"point": "saddle 3", "what": "Between the two ends of its descents, Hf6–O5 breaks.", "unstable_mode_per_cm": "70i", "that_mode_mostly_changes": ["O5–Hf6"], "free_energy_at_25_C_kJ_per_mol": {"ωB97M-V": -32.6, "PBE0-D3(BJ)": -13.1, "r²SCAN-D4": -33.0, "LC-ωPBE-D3(BJ)": -24.4, "ωB97M-V in C-PCM": -59.4}, "energy_without_thermal_terms_by_ωB97M-V_kJ_per_mol": -118.6, "centre": "Hf6", "centre's_charge": 1.77, "centre's_neighbours": [{"atoms": "Hf6–O5", "group": "OH(Si), which leaves", "length_ang": 2.79, "bond_order": 0.14, "charge": -0.89, "hydrogen_bonds_accepted": 0}, {"atoms": "Hf6–O7", "group": "OH", "length_ang": 2.023, "bond_order": 0.82, "charge": -0.88, "hydrogen_bonds_accepted": 0, "angle_from_the_leaving_atom": 136}, {"atoms": "Hf6–O8", "group": "OH₂", "length_ang": 2.313, "bond_order": 0.32, "charge": -0.7, "hydrogen_bonds_accepted": 0, "angle_from_the_leaving_atom": 61}, {"atoms": "Hf6–O9", "group": "OH", "length_ang": 2.088, "bond_order": 0.64, "charge": -0.87, "hydrogen_bonds_accepted": 1, "angle_from_the_leaving_atom": 76}, {"atoms": "Hf6–F10", "group": "F", "length_ang": 2.002, "bond_order": 0.67, "charge": -0.58, "hydrogen_bonds_accepted": 0, "angle_from_the_leaving_atom": 140}, {"atoms": "Hf6–O11", "group": "OH", "length_ang": 2.07, "bond_order": 0.67, "charge": -0.87, "hydrogen_bonds_accepted": 1, "angle_from_the_leaving_atom": 77}, {"atoms": "Hf6–O13", "group": "OH₂", "length_ang": 2.345, "bond_order": 0.3, "charge": -0.71, "hydrogen_bonds_accepted": 0, "angle_from_the_leaving_atom": 67}]}, {"point": "the products' complex", "molecules": "HfH₇O₅F + SiH₄O₄ + H₂O", "free_energy_at_25_C_kJ_per_mol": {"ωB97M-V": -70.8, "PBE0-D3(BJ)": -55.5, "r²SCAN-D4": -68.5, "LC-ωPBE-D3(BJ)": -65.1, "ωB97M-V in C-PCM": -89.9}, "energy_without_thermal_terms_by_ωB97M-V_kJ_per_mol": -145.4, "centre": "Hf6", "centre's_charge": 1.78, "centre's_neighbours": [{"atoms": "Hf6–O5", "group": "OH(Si), which leaves", "length_ang": 4.141, "bond_order": 0, "charge": -0.95, "hydrogen_bonds_accepted": 0}, {"atoms": "Hf6–O7", "group": "OH", "length_ang": 2.003, "bond_order": 0.86, "charge": -0.86, "hydrogen_bonds_accepted": 0}, {"atoms": "Hf6–O8", "group": "OH", "length_ang": 2.068, "bond_order": 0.68, "charge": -0.86, "hydrogen_bonds_accepted": 1}, {"atoms": "Hf6–O9", "group": "OH", "length_ang": 2.041, "bond_order": 0.74, "charge": -0.83, "hydrogen_bonds_accepted": 1}, {"atoms": "Hf6–F10", "group": "F", "length_ang": 2.018, "bond_order": 0.63, "charge": -0.61, "hydrogen_bonds_accepted": 0}, {"atoms": "Hf6–O12", "group": "OH₂", "length_ang": 2.321, "bond_order": 0.32, "charge": -0.71, "hydrogen_bonds_accepted": 0}, {"atoms": "Hf6–O13", "group": "OH₂", "length_ang": 2.305, "bond_order": 0.33, "charge": -0.72, "hydrogen_bonds_accepted": 0}]}], "barrier": {"at_25_C_kJ_per_mol": {"ωB97M-V": 57.6, "PBE0-D3(BJ)": 60.6, "r²SCAN-D4": 54.0, "LC-ωPBE-D3(BJ)": 57.9, "ωB97M-V in C-PCM": 53.4}, "range_over_the_methods_kJ_per_mol": 7.2, "that_range_as_percent_of_ωB97M-V's_barrier": 13, "by_ωB97M-V_it_runs": "from intermediate 1 to saddle 3", "its_parts_by_ωB97M-V_kJ_per_mol": {"energy_in_a_vacuum": 42.1, "the_continuum": 18.2, "zero_point_energy": -5.2, "thermal_enthalpy": -2.0, "minus_T_times_entropy": 4.4}, "the_same_rise_by_the_structures'_B3LYP-D4_kJ_per_mol": 69.2, "the_same_rise_in_repeats_kJ_per_mol": {"ωB97M-V/def2-QZVPPD": 58.0, "ωB97M-V by Psi4": 57.8}}, "rates": [{"celsius": 25, "barrier_by_ωB97M-V_kJ_per_mol": 57.6, "log10_of_the_rate_per_second_with_1_mol_per_L_of_etchant": {"ωB97M-V": 2.7, "PBE0-D3(BJ)": 2.2, "r²SCAN-D4": 3.3, "LC-ωPBE-D3(BJ)": 2.6, "ωB97M-V in C-PCM": 3.4}}, {"celsius": 80, "barrier_by_ωB97M-V_kJ_per_mol": 58.4, "log10_of_the_rate_per_second_with_1_mol_per_L_of_etchant": {"ωB97M-V": 4.2, "PBE0-D3(BJ)": 3.8, "r²SCAN-D4": 4.8, "LC-ωPBE-D3(BJ)": 4.2, "ωB97M-V in C-PCM": 4.9}}], "net_reaction": {"about": "That bond's reaction with the neutral reagent, between separate molecules in the continuum with no explicit water, each at 1 mol/L but for water, which is pure. Against eight measured equilibria, ωB97M-V's net reactions are 28 kJ/mol (109%) too favourable for the four in which HF replaces a borate's OH, and 6 (47%) off on average for the rest. Against the NBS tables (Wagman et al., J. Phys. Chem. Ref. Data 11, Suppl. 2, 1982), ωB97M-V in SMD hydrates a lone HF 14 kJ/mol (43%) too weakly, and a water 4 kJ/mol (16%) too strongly, which by itself makes the side with HF too high.", "smiles": "F + O[Si](O)(O)[O][Hf]([OH])([OH])[OH] >> O[Si](O)(O)O + [OH][Hf]([OH])([OH])[F]", "free_energy_at_25_C_kJ_per_mol": {"ωB97M-V": -39.2, "PBE0-D3(BJ)": -38.3, "r²SCAN-D4": -43.3, "LC-ωPBE-D3(BJ)": -40.0, "CCSD(T)": -35.7, "ωB97M-V in C-PCM": -32.9}, "energy_without_thermal_terms_by_ωB97M-V_kJ_per_mol": -32.7}, "other_saddles_or_held_points": {"about": "These are the structures' own B3LYP-D4 energies, with no thermal terms, above the reactants' complex. None is on the paths above.", "list": [{"between": ["the products' complex", "intermediate 1"], "is_a_saddle": true, "energy_kJ_per_mol": 39.0, "changing_bonds_ang": ["O–Hf 3.00"]}, {"between": ["the reactants' complex", "intermediate 2"], "is_a_saddle": true, "energy_kJ_per_mol": 59.6, "changing_bonds_ang": ["Hf–F 3.14", "F–H 1.01", "O–H 1.44"]}]}, "starts_in_the_search": 11136, "series": ["M(OH)₃–OSi(OH)₃, in which what changes is the element M", "Hf(OH)₃–OSi(OH)₃ with each etchant"], "structures_ang": {"the separate cluster": ["O -0.300 -2.809 -0.740", "Si 0.590 -1.443 -0.924", "O 2.112 -1.805 -0.427", "O 0.526 -1.087 -2.529", "O 0.088 -0.215 -0.023", "Hf -0.553 1.296 1.098", "O 0.951 2.336 1.858", "O -1.568 0.622 2.669", "O -1.733 2.408 -0.042", "H -1.202 -2.825 -1.094", "H 2.586 -2.518 -0.880", "H 0.866 -0.228 -2.821", "H 1.786 2.543 1.414", "H -2.503 0.371 2.677", "H -1.649 3.352 -0.239"], "the reactants' complex": ["O -2.402 -1.790 0.127", "Si -0.926 -2.250 0.697", "O -0.112 -3.157 -0.397", "O -1.181 -3.282 1.949", "O -0.071 -0.947 1.127", "Hf 0.802 0.843 1.026", "O 1.851 2.769 0.334", "O -0.733 1.681 -0.435", "O -0.235 1.860 2.406", "F 0.495 -1.519 -2.326", "O 1.676 0.144 -0.913", "O -1.685 -0.188 -2.034", "O 2.441 0.512 2.112", "H -2.361 -1.191 -0.652", "H 0.180 -2.635 -1.194", "H -1.635 -2.945 2.735", "H 1.491 3.248 -0.432", "H -1.127 1.029 -1.091", "H 2.816 2.758 0.221", "H -1.476 2.163 -0.040", "H 1.213 -0.545 -1.518", "H 2.120 0.785 -1.487", "H -0.872 -0.711 -2.297", "H -2.165 0.022 -2.849", "H -1.125 2.230 2.338", "H 3.019 1.117 2.594"], "saddle 1": ["O 0.804 1.606 -2.197", "Si 1.525 1.452 -0.734", "O 2.766 0.354 -0.763", "O 2.256 2.876 -0.351", "O 0.475 0.918 0.352", "Hf -1.220 -0.112 0.848", "O -0.617 -1.640 -0.778", "O -1.494 0.525 2.713", "O -2.980 -1.076 0.652", "F -1.508 0.486 -1.891", "O 0.046 -1.680 1.859", "O -2.258 1.763 0.111", "O 1.938 -2.130 0.020", "H -0.106 1.193 -2.214", "H 3.514 0.499 -1.362", "H 1.744 3.691 -0.458", "H 2.565 -2.859 -0.092", "H -1.867 0.028 3.454", "H -3.318 -1.564 -0.110", "H 0.332 -1.464 2.761", "H 0.860 -1.934 1.342", "H -0.807 -1.092 -1.575", "H -3.205 1.825 0.316", "H -2.179 1.540 -0.861", "H 0.332 -1.904 -0.785", "H 2.401 -1.302 -0.253"], "intermediate 1": ["O -0.947 1.866 1.934", "Si -1.177 0.254 1.793", "O -1.420 -0.218 3.352", "O -2.545 -0.085 0.909", "O 0.023 -0.499 1.052", "Hf 1.531 -0.816 -0.287", "O 0.049 -2.282 -1.259", "O 2.577 0.840 0.286", "O 2.429 -2.265 0.771", "F 2.614 -1.149 -1.953", "O 0.348 0.643 -1.684", "O 0.736 2.766 0.008", "O -2.049 -0.686 -1.689", "H -0.367 2.292 1.253", "H -1.720 -1.125 3.510", "H -3.382 0.315 1.189", "H 0.343 -2.770 -2.045", "H 3.477 1.018 -0.022", "H 3.193 -2.789 0.495", "H 1.032 3.679 -0.123", "H 0.315 1.537 -1.270", "H -0.584 0.353 -1.822", "H -0.817 -1.850 -1.497", "H 1.550 2.215 0.169", "H -2.397 -0.472 -0.789", "H -2.811 -0.770 -2.281"], "saddle 2": ["O -1.772 -2.776 0.664", "Si -1.460 -1.184 0.926", "O -1.252 -1.123 2.543", "O -2.702 -0.260 0.400", "O -0.108 -0.677 0.146", "Hf 0.478 1.124 -0.972", "O -1.531 1.529 -1.183", "O 2.332 0.179 -1.257", "O 0.812 2.032 0.810", "F 1.036 2.676 -2.094", "O 1.971 -1.897 0.091", "O 0.125 1.077 3.239", "O 0.044 -0.068 -2.925", "H -2.094 -3.035 -0.212", "H -0.773 -0.315 2.875", "H -2.410 0.470 -0.219", "H -1.984 1.587 -2.036", "H 2.731 0.079 -2.133", "H 1.160 2.933 0.874", "H 0.924 -1.415 0.221", "H 2.344 -1.113 -0.489", "H 2.437 -1.875 0.945", "H 0.383 1.469 2.360", "H -0.421 1.753 3.669", "H -0.871 -0.333 -3.111", "H 0.601 -0.837 -3.130"], "intermediate 2": ["O -1.833 -2.036 1.011", "Si -1.642 -0.530 1.590", "O -1.593 -0.717 3.213", "O -2.790 0.542 1.185", "O -0.216 0.090 0.974", "Hf 0.316 1.635 -0.767", "O -1.678 2.057 -0.632", "O 2.443 0.797 -0.372", "O 0.875 2.878 -2.211", "F 0.870 2.826 0.762", "O 1.814 -1.610 0.689", "O -0.126 -2.457 -1.022", "O 0.192 -0.018 -1.996", "H -1.290 -2.279 0.213", "H -1.686 0.073 3.768", "H -2.508 1.181 0.460", "H -2.211 2.245 -1.418", "H 2.987 1.310 0.247", "H 1.126 3.810 -2.154", "H 0.562 -0.534 1.042", "H 2.221 -2.180 1.359", "H 2.430 -0.129 -0.021", "H -0.238 -3.118 -1.720", "H 1.296 -2.190 0.082", "H -0.037 -1.564 -1.475", "H 0.718 -0.081 -2.806"], "saddle 3": ["O -2.229 -2.938 0.639", "Si -1.739 -1.382 0.615", "O -2.831 -0.444 -0.131", "O -1.432 -0.955 2.177", "O -0.300 -1.122 -0.125", "Hf 0.677 1.452 -0.576", "O 1.217 2.546 -2.190", "O 0.072 0.156 -2.394", "O -1.394 1.701 -0.500", "F 1.161 3.109 0.439", "O 2.408 0.330 -0.400", "O 2.031 -2.114 0.498", "O 0.536 0.918 1.703", "H -2.588 -3.334 -0.170", "H -2.417 0.453 -0.349", "H -2.146 -0.913 2.832", "H 1.608 3.418 -2.043", "H 0.711 0.076 -3.120", "H -0.157 0.309 2.050", "H -0.101 -0.743 -2.054", "H 2.206 -2.160 1.451", "H 3.047 0.380 -1.125", "H 2.336 -1.202 0.211", "H 0.525 -1.616 0.173", "H -1.720 2.366 0.125", "H 0.521 1.708 2.265"], "the products' complex": ["O 0.820 1.248 -2.203", "Si 0.720 2.572 -1.201", "O 1.389 3.900 -1.881", "O 1.525 2.144 0.141", "O -0.837 2.974 -0.955", "Hf -1.364 -0.691 0.899", "O -2.367 -0.645 2.632", "O 0.236 0.410 1.610", "O -2.205 0.868 -0.115", "F -2.542 -2.105 0.073", "O 1.999 -2.628 0.022", "O -0.172 -2.538 1.645", "O -0.015 -1.037 -0.938", "H 0.402 1.307 -3.076", "H 2.334 3.893 -2.094", "H 1.073 1.467 0.741", "H -3.166 -1.124 2.890", "H 0.378 0.567 2.554", "H -2.998 0.756 -0.659", "H -1.415 2.219 -0.632", "H 2.283 -3.443 -0.422", "H 2.815 -2.204 0.334", "H 0.673 -2.704 1.154", "H -0.643 -3.386 1.676", "H 0.790 -1.577 -0.754", "H 0.288 -0.242 -1.442"]}, "run_times": ["search by a learned potential (OrbMol-v2) plus a model of solvation (26 atoms): 956 s on 32 vCPUs (AMD EPYC).", "convergence of saddles, with the descents to their ends, by B3LYP-D4 in C-PCM water, in PySCF, 9 runs (26 atoms): 410 to 1,083 s each on 8 vCPUs (AMD EPYC, Intel Xeon).", "relaxation of the lowest candidates by B3LYP-D4 in C-PCM water, in PySCF, 5 runs (15 to 26 atoms): 341 to 607 s each on 8 vCPUs (AMD EPYC, Intel Xeon).", "search by a learned potential (OrbMol-v2) plus a model of solvation, 5 runs (11 to 26 atoms): 125 to 2,369 s each on 16 vCPUs (AMD EPYC, Intel Xeon).", "vibrations by B3LYP-D4 in C-PCM water, in PySCF, 8 runs (26 atoms): 581 to 1,083 s each on 32 vCPUs (AMD EPYC, Intel Xeon).", "def2-TZVPD single points in PySCF, in four functionals in SMD water, and in ωB97M-V also in C-PCM and a vacuum, 12 runs (26 atoms): 538 to 993 s each on 8 vCPUs (AMD EPYC, Intel Xeon).", "vibrations by B3LYP-D4 in C-PCM water, in PySCF (15 atoms): 235 s on 16 vCPUs (AMD EPYC).", "relaxation of the lowest candidates by B3LYP-D4 in C-PCM water, in PySCF, 8 runs (2 to 11 atoms): 12 to 138 s each on 4 vCPUs (AMD EPYC, Intel Xeon).", "vibrations by B3LYP-D4 in C-PCM water, in PySCF, 5 runs (2 to 11 atoms): 7 to 113 s each on 4 vCPUs (AMD EPYC, Intel Xeon).", "def2-TZVPD single points in PySCF, in four functionals in SMD water, and in ωB97M-V also in C-PCM and a vacuum, 6 runs (2 to 15 atoms): 11 to 438 s each on 4 vCPUs (AMD EPYC, Intel Xeon).", "search by a learned potential (OrbMol-v2) plus a model of solvation, 3 runs (2 to 9 atoms): 11 to 249 s each on 4 vCPUs (AMD EPYC).", "ωB97M-V/def2-QZVPPD single point in SMD water, in PySCF, 7 runs (26 atoms): 288 to 643 s each on 16 vCPUs (AMD EPYC, Intel Xeon).", "ωB97M-V/def2-QZVPPD single point in SMD water, in PySCF (15 atoms): 175 s on 8 vCPUs (AMD EPYC).", "ωB97M-V/def2-QZVPPD single point in SMD water, in PySCF (11 atoms): 45 s on 4 vCPUs (Intel Xeon)."]}